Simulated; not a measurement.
{"formula": "LaGa2Bi", "space_group": "P4/mmm", "property": "Bader charges", "method": {"name": "r²SCAN+rVV10, with Bader's analysis of the density", "program": "our DFT code", "known_error": "In our tests on over 100 crystals, our DFT code's and VASP's mean charges of an element differed by 0.01 e in the median, and by about 0.3 e at most, in perchlorates, where our DFT code's match a calculation with all the electrons."}, "notes": ["A Bader charge is not an oxidation state: in a salt it's usually smaller, and in an alloy it also counts how the atoms share the space.", "Our own script averages the atoms' charges, and gives any maximum of the density on a bond between two like atoms of a non-metal or metalloid to those atoms.", "Electrons between the atoms, as in an electride, count as an atom's unless the density has a maximum there.", "The values leave out spin–orbit coupling."], "values": {"mean_charges_e": {"La": 1.33, "Ga": -0.36, "Bi": -0.62}, "mean_basin_volumes_Å3": {"La": 22.5, "Ga": 22.8, "Bi": 31.1}}, "structure": {"cell": {"a": 4.702, "c": 4.489}, "sites": [["La", "1a", 0, 0, 0], ["Ga", "2e", 0, 0.5, 0.5], ["Bi", "1c", 0.5, 0.5, 0]], "relaxed_in": "r²SCAN+rVV10", "starting_structure": "a calculated one from the Alexandria database"}, "ground_state": {"method": "r²SCAN+rVV10", "program": "our DFT code", "energy_above_hull_meV_per_atom": 152, "magnetic_order": "none"}, "run_times": {"this_property": ["Our DFT code, r²SCAN+rVV10 single point with Bader charges (4 atoms, 2,000 k-points): 22 s on 4 vCPUs (AMD EPYC)."]}}